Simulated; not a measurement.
{"formula": "Ga4GeSb2Se", "space_group": "I-42m", "property": "dielectric response", "method": {"name": "r²SCAN perturbation theory for the field, and r²SCAN+rVV10 finite displacements for the vibrations, at 0 K", "program": "dft", "known_error": "In our tests against measurements, in r²SCAN, electronic permittivities of main-group and closed-shell compounds were typically 4% too high (65 crystals), and static ones under 20 were 4% off (85, mostly measured at room temperature)."}, "notes": ["In our tests on crystals that have gaps under 1.5 eV and no Pb or Bi, the electronic permittivity was up to 40% off.", "The indices and the reflectance, at normal incidence, hold well below the gap and above the vibrations, and the polarisability is by Clausius and Mossotti's relation. A single permittivity is a mean over directions, and the single index and the reflectance follow from the mean electronic permittivity. The principal indices are listed lowest first, and the birefringence is their spread.", "Tensors have x along a and y in the plane of a and b, and a Born tensor is that of the atom at its site's listed position, with a row for each direction of the field.", "The listed frequencies are harmonic, at Γ and transverse, with each degenerate set given once. Stability away from Γ wasn't calculated.", "The static permittivity is for a cell that keeps its shape, so it leaves out any part from a piezoelectric strain.", "The remaining notes are on the crystal's structure and ground state.", "The ground state's two gaps alone don't show whether spin–orbit coupling has inverted the bands.", "With spin–orbit coupling a gap in r²SCAN+rVV10 is usually too narrow, unless the bands are inverted, so it needn't be nearer the real one than the gap without."], "caution": "Some of these results are doubtful; see the notes after them.", "structure": {"cell": {"a": 5.921, "c": 11.854}, "sites": [["Ga", "8i", 0.2395, 0.2395, 0.1182], ["Ge", "2a", 0, 0, 0], ["Sb", "4d", 0, 0.5, 0.25], ["Se", "2b", 0, 0, 0.5]], "relaxed_in": "r²SCAN+rVV10", "starting_structure": "a calculated one from the Alexandria database"}, "values": {"static_permittivity": 17.2, "electronic_permittivity": 14.4, "ionic_permittivity": 2.72, "refractive_index": 3.8, "principal_refractive_indices": [3.782, 3.782, 3.832], "birefringence": 0.051, "reflectance_below_the_gap": 0.34, "electronic_polarisability_Å3_per_formula_unit": 40.6, "static_permittivity_tensor": [[17.1, 0, 0], [0, 17.1, 0], [0, 0, 17.4]], "electronic_permittivity_tensor": [[14.3, 0, 0], [0, 14.3, 0], [0, 0, 14.7]], "born_charges_e": [{"site": "Ga", "mean": 1.91, "tensor": [[1.93, -0.03, -0.2], [-0.03, 1.93, -0.2], [-0.23, -0.23, 1.88]]}, {"site": "Ge", "mean": -0.72, "tensor": [[-1.09, 0, 0], [0, -1.09, 0], [0, 0, 0]]}, {"site": "Sb", "mean": -1.74, "tensor": [[-1.51, 0.21, 0], [-0.21, -1.51, 0], [0, 0, -2.19]]}, {"site": "Se", "mean": -3.45, "tensor": [[-3.61, 0, 0], [0, -3.61, 0], [0, 0, -3.13]]}], "infrared_active_frequencies_cm-1": [60, 81, 97, 152, 162, 188, 192, 227, 261, 268], "permittivity_that_each_adds": [0.01, 0.03, 0.03, 0.69, 0.25, 0.44, 0.52, 0.47, 0.19, 0.09], "other_optical_frequencies_cm-1": [85, 167, 195, 220, 222], "highest_polar_longitudinal_frequency_cm-1": 271}, "ground_state": {"method": "r²SCAN+rVV10", "program": "dft", "energy_above_hull_meV_per_atom": 27, "magnetic_order": "none"}, "notes_on_the_results": {"notes": ["The least direct gap is only 0.37 eV in r²SCAN, whose gaps are usually too narrow, so the electronic permittivity and the figures that follow from it may be too large. In our tests r²SCAN's ε∞ was 7% above measurement in GaAs, but 29% in Cu₂O, whose band edge has d states.", "Of the 2.72 that the ions add to the mean permittivity, 0.69 comes from the vibration at 152 cm⁻¹ (kinetic energy 61% Se, 18% Sb and 15% Ge), 0.52 from that at 192 cm⁻¹ (45% Sb, 35% Ga and 17% Ge) and 0.47 from that at 227 cm⁻¹ (61% Ga and 38% Sb). The polar vibrations' mean frequency, weighted by what each adds and taken over inverse squares, is 183 cm⁻¹. That leaves out those under 152 cm⁻¹, which together add only 0.07.", "The lowest optical vibration's kinetic energy is 55% Ga, 25% Sb, 10% Se and 10% Ge, and the highest one's 51% Ga and 45% Ge.", "Spin–orbit coupling may invert the bands, and these values, which leave it out, could then be far off.", "The remaining notes are on the crystal's structure and ground state.", "In r²SCAN+rVV10, a gap as narrow as this crystal's is often half the real one, or less."]}, "run_times": {"this_property": ["r²SCAN+rVV10 finite-difference Γ-point phonons with their ground state (8 atoms, 200 k-points): 85 s on 16 vCPUs (AMD EPYC).", "r²SCAN DFPT permittivity and Born charges with their ground state (8 atoms, 200 k-points, further k-points of its own for the field's response): 3.4 min on 4 vCPUs (Intel Xeon 6975P-C).", "Together these used 36 vCPU-minutes."]}}